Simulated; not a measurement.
{"formula": "Y2Co3Ga5", "space_group": "Ibam", "property": "magnetocrystalline anisotropy and orbital moments", "method": {"name": "r²SCAN with spin–orbit coupling, in the projected form, by second variation, summed by tetrahedra, without the spins' canting", "program": "dft", "known_error": "On 20 ferromagnetic metals in our tests, given their measured structures and orders, it had the measured easy direction for 16 and the anisotropy constant within a factor of two for 10, but another order can reverse its sign. r²SCAN has no unique form for spins that can tilt. On 60 random magnets with small cells, in the DFT code but with smearing, older PAW data and coarser k-meshes, the spin–orbit part in its multicollinear form, which we trust less, differed from the projected form's by a median of 21%, and had the other sign for 6."}, "notes": ["The anisotropy is for 0 K, and includes the dipolar energy. We haven't tested the orbital moments against measurements.", "The remaining notes are on the crystal's structure and ground state.", "r²SCAN puts the magnetic metals Cr, Fe and Co too low in energy beside many of their compounds, so one that has been made can seem unstable, most of all where that element is among its competing phases.", "r²SCAN can give a metal moments that are too large, or that the real one lacks, and can choose the wrong order."], "values": {"anisotropy_constant_MJ_per_m3": 0.42, "anisotropy_energy_meV_per_magnetic_atom": 0.14, "easy_axis": "c", "hard_axis": "b", "direction_is_clear_of_the_k_point_error": true, "spin_magnetisation_T": 0.06, "orbital_moments_μB": {"spins along c": {"Y": 0.003, "Co1": 0.081, "Co2": 0.059}, "spins along a": {"Y": -0.004, "Co1": 0.063, "Co2": 0.054}}}, "structure": {"cell": {"a": 9.636, "b": 12.345, "c": 5.472}, "sites": [["Y", "8j", 0.2252, 0.3586, 0], ["Co", "4a", 0, 0, 0.25], ["Co", "8j", 0.0861, 0.648, 0], ["Ga", "4b", 0.5, 0, 0.25], ["Ga", "8g", 0, 0.2072, 0.25], ["Ga", "8j", 0.1786, 0.0888, 0]], "relaxed_in": "r²SCAN", "starting_structure": "a calculated one from the Open Quantum Materials Database"}, "ground_state": {"method": "r²SCAN", "program": "dft", "energy_above_hull_meV_per_atom": 44, "magnetic_order": "ferrimagnetic"}, "notes_on_the_results": {"notes": ["In the calculated order, spins are parallel out to 2.74 Å, and opposed in all of the Co2–Co2 pairs at 3.20 Å and in all at 4.01 Å. An element's sites are numbered as they come in the structure. The real crystal's pattern can be another.", "Spin–orbit coupling is added to the collinear state by second variation. In r²SCAN the spin moments within atomic spheres are Co1 1.18; Co2 0.81 and −0.98; Ga3 −0.02 μB.", "The easiest direction is c. Spins along a cost 0.143 meV per magnetic atom more, and along b, the hardest, 0.149. The barrier between the first two is K = 0.42 MJ/m³, to within about 0.02 from the k-points and how they are summed.", "In meV per magnetic atom, the energy along a less that along c is made of +0.136 from spin–orbit coupling in second variation with smearing, +0.005 from removing the smearing and +0.003 from the dipolar fields between the atoms (without a sample's shape). Half the change in each element's spin–orbit energy is Y +0.005, Co +0.116, Ga +0.012. That splits what two elements cause together equally between them, and would add up to the first part if second order were exact.", "Orbital moments are means over a site's atoms, projected on orthogonalised (Löwdin) atomic orbitals, in second variation, and positive where parallel to the atom's spin.", "The anisotropy field 2|K|/M would be 18.2 T and the hardness 12.47, but no field, magnetic hardness or energy product is given as a value where μ₀M is under 0.2 T.", "The dipolar part is summed over the spin density of the run without spin–orbit coupling. It leaves out each atom's field on itself, taking an atom to be all the points that lie nearest to it. With touching spheres as the atoms, it would be +0.002 meV per magnetic atom, in place of +0.003.", "In its projected form, r²SCAN sees the spin density only along the direction that is being tested, so a tilt of the spins away from that direction has no exchange field. Symmetry lets the spins cant when they lie along some of these directions. The projected form leaves out the energy of that canting, which can exceed the whole anisotropy, and reverse its sign.", "The finest k-mesh has 3,645 points. The directions' energies are summed on it by tetrahedra, which have no smearing but converge more slowly with the k-mesh. The density, the spin and orbital moments and the elements' shares have a Gaussian smearing of 0.1 eV. The PAW data and the cutoff, of 561 eV, are the defaults of the DFT code."]}, "run_times": {"this_property": ["r²SCAN single point (20 atoms, 135 k-points, spin-polarised): 2.1 min on 8 vCPUs (Intel Xeon).", "NumPy and SciPy, dipolar sum over the spin density: 15 s on 8 vCPUs (Intel Xeon).", "r²SCAN single point with force-theorem magnetic anisotropy, continued from the converged state, 2 runs (20 atoms, 135 k-points, spin-polarised): 13 min (1,080-point k-mesh for the non-self-consistent bands) and 34 min (3,645-point k-mesh for the non-self-consistent bands) on 8 vCPUs (Intel Xeon).", "Together these used 6.6 vCPU-hours."]}}